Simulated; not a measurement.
{"formula": "Rh6AuIn5", "space_group": "Cmmm", "property": "electric field gradients and quadrupole couplings", "method": {"name": "r²SCAN", "program": "dft", "known_error": "In our tests on 74 crystals, 83 quadrupole couplings of various elements lay typically 10% from the measured ones, and within 25% four times in five, though small ones can be far off."}, "notes": ["The gradients are for atoms at rest. Vzz is the tensor's principal value of largest size. A coupling is the size of eQVzz/h, for the isotope's tabulated quadrupole moment Q (Stone, IAEA, INDC(NDS)-0833, 2021). A site's number counts its element's sites in the structure's order. The gradients are calculated with harder PAW data than usual, which can change the gradients at elements other than Au by about a tenth.", "Spin–orbit coupling is left out, which can move the gradients at and beside Au and In. In our tests it moved some heavy elements' by next to nothing, and Bi's in Bi₂Se₃ by over half."], "caution": "Some of these results are doubtful; see the notes after them.", "values": {"sites": {"Rh1": {"Vzz_1e21_V_per_m2": 3.56, "asymmetry": 0.42}, "Rh2": {"Vzz_1e21_V_per_m2": -2.4, "asymmetry": 0.31}, "In1": {"Vzz_1e21_V_per_m2": 4.39, "asymmetry": 0.83, "isotope": "115In", "quadrupole_coupling_size_MHz": 81.9, "highest_NQR_line_MHz": 12.9}, "In2": {"Vzz_1e21_V_per_m2": 0.22, "asymmetry": 0.83, "isotope": "115In", "quadrupole_coupling_size_MHz": 4.13, "highest_NQR_line_MHz": 0.648}, "In3": {"Vzz_1e21_V_per_m2": 2.05, "asymmetry": 0.87, "isotope": "115In", "quadrupole_coupling_size_MHz": 38.3, "highest_NQR_line_MHz": 5.98}}}, "structure": {"cell": {"a": 4.513, "b": 13.546, "c": 6.394}, "sites": [["Rh", "4k", 0, 0, 0.2581], ["Rh", "8n", 0, 0.3304, 0.2498], ["Au", "2b", 0.5, 0, 0], ["In", "2c", 0.5, 0, 0.5], ["In", "4i", 0, 0.1613, 0], ["In", "4j", 0, 0.1669, 0.5]], "relaxed_in": "r²SCAN", "starting_structure": "a calculated one from the Alexandria database"}, "ground_state": {"method": "r²SCAN", "program": "dft", "energy_above_hull_meV_per_atom": 0, "magnetic_order": "none"}, "notes_on_the_results": {"notes": ["At Au, a coarser mesh of k-points changes the gradient by 24%.", "By Löwdin's projections, Au's d orbitals hold 9.67 electrons, and dxy + dx²−y² − (dxz + dyz)/2 − dz² is 0.00, with z along the axis of Vzz. These counts move charge from anions to cations, so they compare only between sites with like neighbours, and to about 0.03 electron. A positive imbalance makes Vzz more positive, but uneven p orbitals, which aren't counted, often outweigh it.", "At Rh1, Rh2, In1, In2 and In3, a coarser mesh of k-points may change the gradient by up to a quarter, or by 0.04 × 10²¹ V/m² where it is small.", "Where the asymmetry is near 1, Vzz's sign and axis say little."]}, "run_times": {"this_property": ["r²SCAN single point with electric field gradients, 2 runs (12 atoms, 800 eV cutoff): 29 s (480 k-points) and 45 s (960 k-points) on 16 vCPUs (AMD EPYC).", "r²SCAN single point (12 atoms, 480 k-points): 18 s on 16 vCPUs (AMD EPYC).", "Together these used 25 vCPU-minutes."]}}